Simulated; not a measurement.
{"formula": "BaTb2ZnO5", "space_group": "Pnma", "property": "dielectric response", "method": {"name": "r²SCAN perturbation theory, at 0 K", "program": "our DFT code", "known_error": "In our tests against measurements, in r²SCAN, electronic permittivities of main-group and closed-shell compounds were typically 4% too high (65 crystals), and static ones under 20 were 4% off (85, mostly measured at room temperature); in oxides with 4f in the core, three electronic ones were within 7% and four static ones under 30 were 1 to 22% off."}, "notes": ["The indices and the reflectance, at normal incidence, hold well below the gap and above the vibrations, and the polarisability is by Clausius and Mossotti's relation. A single permittivity is a mean over directions, and the single index and the reflectance follow from the mean electronic permittivity. The principal indices are listed lowest first, and the birefringence is their spread.", "Tensors have x along a and y in the plane of a and b, and a Born tensor is that of the atom at its site's listed position, with a row for each direction of the field. An element's sites are numbered in the structure's order.", "The listed frequencies are harmonic, at Γ and transverse, with each degenerate set given once. Stability away from Γ wasn't calculated.", "The remaining notes are on the crystal's structure and ground state.", "Tb is calculated as trivalent, with its 4f electrons held in the core, so their moment and levels are left out. Its PAW file is pslibrary's, regenerated with an added f projector that was set by agreement with VASP.", "Tb's filled 4f level can really lie above the anions' bands, and narrow the gap greatly.", "The gap in r²SCAN is usually too narrow, unless a real 4f level lies inside it."], "structure": {"cell": {"a": 12.373, "b": 5.727, "c": 7.092}, "sites": [["Ba", "4c", 0.1, 0.25, 0.0768], ["Tb", "4c", 0.2077, 0.25, 0.6197], ["Tb", "4c", 0.4254, 0.25, 0.9], ["Zn", "4c", 0.3495, 0.25, 0.309], ["O", "4c", 0.3997, 0.25, 0.5727], ["O", "8d", 0.0657, 0.5037, 0.6665], ["O", "8d", 0.2248, 0.0022, 0.3572]], "relaxed_in": "r²SCAN", "starting_structure": "a measured one from the Crystallography Open Database"}, "values": {"static_permittivity": 19.5, "electronic_permittivity": 4.25, "ionic_permittivity": 15.2, "refractive_index": 2.06, "principal_refractive_indices": [2.05, 2.061, 2.073], "birefringence": 0.023, "reflectance_below_the_gap": 0.12, "electronic_polarisability_Å3_per_formula_unit": 15.6, "static_permittivity_tensor": [[18.5, 0, 0], [0, 21.6, 0], [0, 0, 18.3]], "electronic_permittivity_tensor": [[4.3, 0, 0], [0, 4.25, 0], [0, 0, 4.2]], "born_charges_e": [{"site": "Ba", "mean": 2.78, "tensor": [[2.87, 0, 0.14], [0, 2.87, 0], [0.11, 0, 2.59]]}, {"site": "Tb1", "mean": 3.74, "tensor": [[3.66, 0, -0.07], [0, 3.76, 0], [-0.07, 0, 3.8]]}, {"site": "Tb2", "mean": 3.84, "tensor": [[4.0, 0, 0], [0, 3.72, 0], [0.11, 0, 3.81]]}, {"site": "Zn", "mean": 2.09, "tensor": [[2.03, 0, -0.31], [0, 2.34, 0], [-0.29, 0, 1.89]]}, {"site": "O1", "mean": -2.5, "tensor": [[-2.59, 0, -0.04], [0, -2.05, 0], [-0.02, 0, -2.85]]}, {"site": "O2", "mean": -2.45, "tensor": [[-2.59, -0.13, -0.17], [-0.17, -2.63, -0.02], [-0.09, 0.01, -2.14]]}, {"site": "O3", "mean": -2.53, "tensor": [[-2.4, -0.28, 0.18], [-0.27, -2.7, -0.47], [0.2, -0.44, -2.48]]}], "infrared_active_frequencies_cm-1": [71, 87, 93, 93, 96, 113, 115, 136, 139, 144, 154, 155, 171, 174, 181, 191, 216, 241, 252, 267, 272, 275, 278, 296, 321, 342, 345, 351, 376, 389, 396, 426, 454, 478, 502, 544, 562, 579, 585, 599], "permittivity_that_each_adds": [0.22, 0.5, 0.54, 1.67, 0.95, 0.05, 0.01, 0.0, 0.0, 0.0, 0.43, 0.26, 0.14, 0.0, 0.06, 0.49, 2.0, 0.01, 0.04, 0.5, 1.81, 1.01, 0.13, 2.11, 0.99, 0.19, 0.73, 0.0, 0.1, 0.03, 0.0, 0.09, 0.13, 0.01, 0.0, 0.0, 0.0, 0.02, 0.01, 0.0], "other_optical_frequencies_cm-1": [54, 57, 60, 74, 83, 91, 95, 98, 102, 104, 109, 111, 114, 117, 123, 130, 135, 136, 140, 145, 157, 158, 160, 177, 181, 189, 190, 192, 197, 200, 226, 236, 247, 257, 262, 266, 267, 287, 288, 294, 301, 309, 313, 339, 340, 347, 348, 351, 383, 389, 395, 411, 422, 431, 449, 451, 459, 466, 472, 500, 516, 533, 574, 584, 601], "highest_polar_longitudinal_frequency_cm-1": 601}, "ground_state": {"method": "r²SCAN", "program": "our DFT code", "energy_above_hull_meV_per_atom": 0, "magnetic_order_without_4f_moments": "none"}, "notes_on_the_results": {"notes": ["Of the 15.2 that the ions add to the mean permittivity, 2.11 comes from the vibration at 296 cm⁻¹ (kinetic energy 80% O and 12% Zn), 2.00 from that at 216 cm⁻¹ (91% O) and 1.81 from that at 272 cm⁻¹ (76% O and 14% Tb). The lowest vibration that adds 0.1 or more is at 71 cm⁻¹ (73% Ba and 23% Tb), and adds 0.22. The polar vibrations' mean frequency, weighted by what each adds and taken over inverse squares, is 153 cm⁻¹.", "The lowest optical vibration's kinetic energy is 51% Tb, 20% Ba and 20% O, and the highest one's 99% O.", "The structure's symmetry forbids piezoelectricity."]}, "run_times": {"this_property": ["Our DFT code, r²SCAN DFPT Γ-point phonons, permittivity and Born charges with their ground state (36 atoms, 16 k-points, 72-point k-mesh for the field's response in a reduced basis): 30 min on 16 vCPUs (Intel Xeon)."]}}